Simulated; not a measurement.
{"material": "amorphous SiO₂/largely crystalline HfO₂ with an oxide layer of 75% Ac and 25% Ga", "family": "dipole layers between amorphous silica and largely crystalline hafnia", "design": {"dopant": "Ac", "codopant": "Ga", "share": 25}, "added_cations_1e14_per_cm2": {"Ac": 5.44, "Ga": 1.81}, "method": "Learned potentials made this structure. NEP89 quenched the two films, and PET-MAD relaxed them, and then, with every mass set to 25 u, melted the middle of the stack at 5000 K, held it at 3200 K for 4.5 ps, cooled it to 1400 K in 9 ps and then to 100 K, and relaxed it. r²SCAN at 500 eV (PAW, Γ point, dipole correction) then relaxed it for up to 12 steps, towards 0.12 eV/Å. Atoms tagged 0 stayed where the potentials put them, and those tagged 2 moved as one body. The undoped stacks' and crystalline oxides' values were calculated beforehand in the DFT code, with the same PAW files. A threshold shift is the vacuum step of a blank, which is the same stack with a layer of HfO₂, less this stack's.", "check_against_measurements": "This method missed its check: for six elements, differences between mean shifts were 0.32 V off, where 0.25 was allowed and predicting no change gives 0.44. That supports a large change's direction, and not its size. The other quantities are unchecked. No measured shift was compared for Ac. No measured shift was compared for Ga.", "limits": "There is no silicon channel, gate metal or fixed charge, and the layer was put at the interface by hand. The potentials have no explicit long-range electrostatics. PET-MAD's energies favour large dipoles more than r²SCAN's do, so it probably exaggerates differences between layers. The slab's free faces can set its gap. The melt's height is fixed by an assumed volume for each oxide, which the added thickness mostly repeats.", "note": "This is one small glass. Its step scatters from glass to glass by 0.6 to 1.2 V, depending on the layer, so only the mean of many is a prediction. A state's shares are as the DFT code divides it among the atoms, and another division would give other shares.", "zero_of_the_shifts": "The blank only adds HfO₂ to HfO₂, which should shift nothing, yet its vacuum step lies 0.26 ± 0.05 V from that of the stack with no layer, for an unknown cause. So the zero of these shifts is unsure by about that much, and those from the blank were mostly more negative than the measured ones.", "threshold_shift_of_all_cells_V": {"mean": -0.491, "standard_error": 0.072, "cells": 126, "mean_from_the_stack_with_no_layer": -0.238}, "r2SCAN": {"vacuum_step_hafnia_less_silica_eV": -1.625, "slab_gap_eV": 4.072, "highest_filled_state_shares": {"Si": 0.02, "O": 0.91, "Hf": 0.01, "Ac": 0.05, "Ga": 0.0}, "lowest_empty_state_shares": {"Si": 0.0, "O": 0.4, "Hf": 0.6, "Ac": 0.0, "Ga": 0.0}, "threshold_shift_V": -0.17, "largest_force_left_eV_per_angstrom": 0.502, "dopants": {"Ac": {"effective_coordination_number": 5.54, "oxygen_bond_angstrom": 2.524, "share_of_its_oxygens_on_Si": 0.45, "share_of_its_oxygens_on_Hf": 0.55}, "Ga": {"effective_coordination_number": 3.87, "oxygen_bond_angstrom": 1.855, "share_of_its_oxygens_on_Si": 0.75, "share_of_its_oxygens_on_Hf": 0.12}}, "Si_O_Si_bridges": 40, "oxygens_on_one_Si": 15, "O_O_bonds": 0}, "structure_from_the_learned_potentials": {"cell_angstrom": [10.5, 10.5, 30.0], "elements": "Si O O Si O O Si O O O O O O O O O O O Si Si O Si O O O O Si Si O O Si O O Si Si O Si O Si Si O O O O Si Si O O O O O O O Si Si O O O Si Si Si O O Si O O O Si O O O Si O O O O Hf O O O O Hf O O O O Hf O O O O O O Hf O Hf O O Hf O O O O Hf Hf Hf Hf Hf O Hf Hf Hf Hf O Hf Hf Hf O Hf O O O O Hf O Hf O O O O O O O O O O Hf O O Hf O Hf O O Ac Ac O O O O Ac O Ga Ac Ac O O O O O Ac Ga O O", "tags": "00100110100011011001000010011011101100100111100001101101110010010111010111121121111211222212122221221222112121112122112211122111221212221122211211111111111111111111", "positions_angstrom": [[9.808, 4.388, 6.287], [6.827, 3.411, 8.081], [10.268, 7.236, 12.219], [0.954, 9.727, 6.734], [6.502, 7.398, 5.738], [5.133, 7.099, 10.136], [2.946, 4.455, 9.452], [2.878, 5.903, 8.643], [8.555, 7.598, 10.076], [0.759, 0.532, 5.749], [5.803, 4.938, 6.29], [9.678, 7.114, 7.742], [0.528, 9.26, 15.224], [6.104, 0.968, 12.819], [9.866, 4.404, 7.902], [3.184, 8.334, 9.852], [8.974, 1.769, 12.15], [4.779, 7.23, 7.575], [6.358, 0.833, 6.722], [7.006, 10.188, 13.331], [8.28, 4.0, 5.893], [10.03, 7.358, 6.179], [0.396, 3.266, 5.794], [7.738, 0.859, 7.621], [6.324, 4.353, 10.476], [0.888, 8.255, 6.053], [6.811, 3.658, 6.484], [9.055, 0.262, 11.521], [4.475, 7.164, 15.112], [4.859, 0.7, 7.438], [10.482, 4.286, 9.35], [6.042, 4.559, 13.197], [0.485, 6.636, 15.638], [3.263, 0.778, 7.873], [5.801, 3.276, 9.36], [3.074, 4.582, 11.059], [3.914, 7.117, 8.918], [10.159, 9.804, 7.756], [0.709, 8.056, 16.313], [6.037, 6.415, 6.933], [4.265, 3.652, 8.9], [1.158, 2.202, 11.775], [5.826, 1.85, 10.212], [1.517, 3.796, 9.152], [6.775, 4.9, 11.888], [0.844, 1.93, 6.599], [7.196, 6.24, 8.092], [6.655, 10.052, 5.741], [10.175, 5.834, 5.612], [3.77, 1.639, 11.97], [10.322, 5.69, 10.148], [2.39, 1.992, 7.162], [10.329, 10.177, 12.384], [4.536, 8.4, 14.037], [7.415, 8.677, 6.136], [7.798, 9.835, 11.94], [9.72, 3.241, 10.309], [3.043, 0.874, 9.449], [9.21, 0.554, 8.268], [8.287, 7.394, 8.51], [10.14, 2.894, 11.854], [6.299, 2.237, 5.878], [8.869, 8.301, 5.491], [4.459, 8.317, 10.994], [10.222, 1.77, 7.799], [8.078, 5.774, 11.799], [4.88, 9.904, 11.09], [5.187, 1.02, 11.473], [7.6, 8.695, 7.778], [9.24, 0.329, 9.907], [2.43, 9.941, 7.402], [9.36, 6.6, 11.104], [1.001, 10.352, 18.948], [0.446, 2.724, 18.922], [2.265, 2.555, 17.018], [6.215, 9.071, 24.498], [9.606, 9.817, 18.71], [9.662, 3.783, 16.814], [2.717, 9.073, 24.5], [4.515, 0.668, 18.72], [9.326, 8.251, 20.068], [4.041, 7.151, 17.155], [10.201, 4.124, 12.843], [4.461, 6.668, 22.495], [9.63, 5.443, 20.773], [4.992, 1.591, 15.716], [4.46, 2.67, 24.071], [9.713, 6.632, 24.456], [0.963, 9.392, 22.686], [2.713, 3.818, 24.509], [4.398, 3.487, 18.909], [6.211, 1.377, 24.442], [6.296, 5.411, 20.835], [2.714, 0.008, 22.966], [0.956, 1.422, 22.486], [6.215, 0.008, 22.969], [4.459, 1.417, 22.486], [6.452, 3.653, 17.007], [9.715, 0.012, 22.972], [9.715, 9.075, 24.504], [2.265, 8.158, 16.934], [4.464, 9.39, 22.68], [7.964, 1.421, 22.49], [4.465, 7.924, 24.076], [6.329, 4.212, 18.922], [1.111, 1.302, 20.346], [0.961, 2.67, 24.076], [5.541, 9.463, 19.148], [6.208, 3.819, 24.499], [9.644, 4.386, 18.765], [8.032, 6.765, 20.399], [2.453, 3.95, 18.517], [7.966, 7.924, 24.077], [9.497, 0.722, 17.211], [6.212, 5.258, 22.975], [2.712, 5.259, 22.982], [4.669, 6.612, 20.367], [5.196, 8.965, 17.225], [0.964, 7.926, 24.081], [9.711, 1.379, 24.447], [3.804, 8.125, 19.317], [7.983, 5.609, 18.728], [6.147, 2.752, 20.502], [9.713, 5.262, 22.983], [7.967, 6.67, 22.494], [4.322, 1.826, 20.365], [9.602, 0.555, 20.652], [2.78, 0.29, 20.904], [7.964, 4.144, 22.689], [7.968, 9.393, 22.684], [6.034, 0.217, 20.866], [2.714, 6.631, 24.452], [7.489, 10.468, 18.794], [2.709, 1.377, 24.437], [0.963, 4.145, 22.694], [6.217, 6.628, 24.447], [0.251, 2.198, 16.712], [2.52, 2.785, 20.31], [4.459, 4.141, 22.684], [7.962, 2.672, 24.076], [9.711, 3.821, 24.508], [7.666, 1.404, 20.394], [0.938, 5.355, 18.666], [0.959, 6.673, 22.498], [1.195, 7.321, 20.015], [2.021, 10.459, 11.228], [4.097, 7.83, 12.492], [0.296, 1.539, 14.85], [3.531, 9.588, 14.353], [3.244, 5.264, 17.001], [3.292, 0.185, 16.499], [2.753, 3.965, 13.821], [10.041, 10.487, 14.311], [1.089, 5.824, 13.635], [7.157, 1.443, 16.654], [8.156, 2.898, 19.087], [6.338, 7.983, 20.292], [10.225, 8.28, 17.593], [5.236, 6.048, 18.479], [8.104, 0.085, 14.476], [4.609, 3.929, 15.34], [2.732, 3.186, 12.214], [2.904, 5.675, 20.676], [6.08, 8.958, 13.82]]}, "structure_after_r2SCAN": {"cell_angstrom": [10.5, 10.5, 30.0], "elements": "Si O O Si O O Si O O O O O O O O O O O Si Si O Si O O O O Si Si O O Si O O Si Si O Si O Si Si O O O O Si Si O O O O O O O Si Si O O O Si Si Si O O Si O O O Si O O O Si O O O O Hf O O O O Hf O O O O Hf O O O O O O Hf O Hf O O Hf O O O O Hf Hf Hf Hf Hf O Hf Hf Hf Hf O Hf Hf Hf O Hf O O O O Hf O Hf O O O O O O O O O O Hf O O Hf O Hf O O Ac Ac O O O O Ac O Ga Ac Ac O O O O O Ac Ga O O", "tags": "00100110100011011001000010011011101100100111100001101101110010010111010111121121111211222212122221221222112121112122112211122111221212221122211211111111111111111111", "positions_angstrom": [[9.808, 4.388, 6.287], [6.827, 3.411, 8.081], [10.198, 7.115, 12.334], [0.954, 9.727, 6.734], [6.502, 7.398, 5.738], [5.157, 7.175, 10.114], [2.942, 4.456, 9.445], [2.878, 5.903, 8.643], [8.61, 7.631, 10.057], [0.759, 0.532, 5.749], [5.803, 4.938, 6.29], [9.678, 7.114, 7.742], [0.424, 9.756, 15.051], [6.046, 1.089, 12.689], [9.866, 4.404, 7.902], [3.196, 8.394, 9.709], [8.805, 1.702, 12.053], [4.779, 7.23, 7.575], [6.358, 0.833, 6.722], [6.878, 10.263, 13.164], [8.28, 4.0, 5.893], [10.03, 7.358, 6.179], [0.396, 3.266, 5.794], [7.738, 0.859, 7.621], [6.288, 4.383, 10.456], [0.888, 8.255, 6.053], [6.811, 3.658, 6.484], [8.957, 0.198, 11.446], [4.063, 7.596, 14.893], [4.859, 0.7, 7.438], [10.456, 4.266, 9.357], [5.793, 4.869, 13.11], [-0.244, 7.204, 15.612], [3.263, 0.778, 7.873], [5.794, 3.307, 9.342], [3.094, 4.619, 11.027], [3.914, 7.117, 8.918], [10.159, 9.804, 7.756], [0.275, 8.581, 16.146], [6.037, 6.415, 6.933], [4.265, 3.652, 8.9], [1.001, 2.283, 11.837], [5.831, 1.876, 10.126], [1.501, 3.805, 9.156], [6.616, 5.074, 11.83], [0.844, 1.93, 6.599], [7.196, 6.24, 8.092], [6.655, 10.052, 5.741], [10.175, 5.834, 5.612], [3.703, 1.799, 11.878], [10.238, 5.634, 10.187], [2.39, 1.992, 7.162], [10.224, 10.219, 12.351], [4.242, 8.749, 13.77], [7.415, 8.677, 6.136], [7.679, 9.781, 11.834], [9.66, 3.158, 10.207], [3.055, 0.86, 9.451], [9.21, 0.554, 8.268], [8.287, 7.394, 8.51], [9.939, 2.862, 11.786], [6.299, 2.237, 5.878], [8.869, 8.301, 5.491], [4.44, 8.447, 10.849], [10.222, 1.77, 7.799], [7.923, 5.927, 11.754], [4.882, 10.008, 10.981], [5.087, 1.137, 11.366], [7.6, 8.695, 7.778], [9.18, 0.279, 9.861], [2.43, 9.941, 7.402], [9.32, 6.596, 11.138], [0.421, 11.441, 18.201], [-0.07, 3.544, 18.676], [1.784, 3.189, 16.822], [5.718, 9.75, 24.046], [9.048, 10.553, 18.338], [9.461, 4.404, 16.359], [2.22, 9.753, 24.048], [4.0, 1.329, 18.26], [8.806, 8.976, 19.708], [3.594, 7.757, 16.849], [9.632, 4.053, 12.775], [3.964, 7.348, 22.044], [9.144, 6.169, 20.328], [4.329, 2.151, 15.205], [3.963, 3.35, 23.62], [9.216, 7.312, 24.005], [0.466, 10.072, 22.235], [2.216, 4.498, 24.058], [3.935, 4.188, 18.552], [5.714, 2.057, 23.991], [5.846, 6.046, 20.418], [2.217, 0.687, 22.514], [0.459, 2.102, 22.035], [5.718, 0.688, 22.518], [3.962, 2.097, 22.034], [6.057, 3.928, 16.736], [9.218, 0.692, 22.521], [9.218, 9.755, 24.053], [1.779, 8.632, 16.839], [3.967, 10.07, 22.229], [7.467, 2.101, 22.039], [3.968, 8.604, 23.624], [5.924, 4.793, 18.508], [0.639, 2.038, 19.921], [0.464, 3.35, 23.625], [4.967, 10.112, 18.792], [5.711, 4.498, 24.048], [9.18, 5.16, 18.266], [7.55, 7.461, 19.948], [1.979, 4.674, 18.195], [7.469, 8.604, 23.625], [8.733, 1.36, 16.789], [5.715, 5.938, 22.524], [2.215, 5.939, 22.53], [4.212, 7.194, 19.939], [4.749, 9.625, 16.845], [0.467, 8.606, 23.63], [9.214, 2.059, 23.995], [3.348, 8.744, 18.974], [7.49, 6.311, 18.254], [5.674, 3.387, 20.072], [9.216, 5.942, 22.531], [7.47, 7.35, 22.043], [3.849, 2.495, 19.893], [9.149, 1.207, 20.214], [2.244, 0.916, 20.421], [7.467, 4.824, 22.238], [7.471, 10.073, 22.232], [5.502, 0.897, 20.44], [2.217, 7.311, 24.001], [6.963, 11.072, 18.446], [2.212, 2.056, 23.986], [0.466, 4.825, 22.243], [5.72, 7.308, 23.995], [-0.214, 2.644, 16.657], [2.061, 3.453, 19.964], [3.962, 4.821, 22.233], [7.465, 3.352, 23.625], [9.214, 4.501, 24.057], [7.19, 2.083, 19.953], [0.462, 6.097, 18.272], [0.462, 7.353, 22.047], [0.703, 8.019, 19.602], [2.007, 10.485, 11.386], [3.944, 8.012, 12.304], [0.22, 1.847, 14.854], [3.205, 9.969, 13.808], [2.704, 5.915, 16.657], [2.593, 0.81, 15.975], [2.376, 4.168, 13.716], [9.833, 10.888, 14.164], [0.338, 5.547, 14.12], [6.38, 1.582, 16.121], [7.804, 3.681, 18.883], [5.83, 8.618, 19.885], [9.794, 9.021, 17.366], [4.804, 6.636, 18.051], [7.947, 0.192, 14.317], [4.262, 4.561, 15.122], [2.577, 3.303, 12.172], [2.421, 6.296, 20.245], [5.833, 9.182, 13.742]]}, "run_times": ["melt and quench of 2 cells with the learned potential PET-MAD, 64 runs (164 atoms): 3,773 to 7,438 s each on 4 vCPUs (AMD EPYC).", "r²SCAN relaxation, 128 runs (164 atoms): 340 to 8,489 s each on 16 vCPUs (AMD EPYC, Intel Xeon).", "HSE06 single point, 4 runs (164 atoms): 819 to 1,460 s each on 16 vCPUs (AMD EPYC)."]}